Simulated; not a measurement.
{"formula": "BaGa2Si2O8", "space_group": "C2/c", "property": "point defect", "of": {"defect": "Si vacancy", "site": ["Si", "8f", 0.0766, 0.3621, 0.5204]}, "method": {"name": "HSE06 supercell at one k-point, with the atoms held where r²SCAN left them after a search in PBEsol, and corrected for its size", "program": "VASP 6.6.1, with our DFT code for the band gap and the permittivities, and pydefect 0.10.1 for the correction", "known_error": "This sort of defect wasn't checked systematically, but donors' levels deeper than 0.1 eV were 0.3 eV from measured ones on average, and anion vacancies' 0.5 eV."}, "notes": ["Only the nearest neighbours are listed, so longer bonds may be left out.", "The remaining notes are on the crystal's structure and ground state.", "A real form can lie above another if it is made at high pressure or temperature. DFT can also misrank two forms, as r²SCAN puts rutile above anatase, and hcp Co above bcc.", "The gap in r²SCAN is typically 20 to 30% too narrow, by our tests."], "caution": "Some of these results are doubtful; see the notes after them.", "structure": {"cell": {"a": 13.497, "b": 13.243, "c": 8.75, "beta": 100.86}, "sites": [["Ba", "8f", 0.1861, 0.2499, 0.2157], ["Ga", "8f", 0.0762, 0.1239, 0.534], ["Ga", "8f", 0.1301, 0.434, 0.886], ["Si", "8f", 0.0766, 0.3621, 0.5204], ["Si", "8f", 0.1444, 0.0706, 0.9046], ["O", "8f", 0.0447, 0.3676, 0.9917], ["O", "8f", 0.0604, 0.1172, 0.9967], ["O", "8f", 0.1072, 0.2496, 0.4689], ["O", "8f", 0.1159, 0.4308, 0.3894], ["O", "8f", 0.1353, 0.051, 0.3984], ["O", "8f", 0.1376, 0.3838, 0.6951], ["O", "8f", 0.1425, 0.1187, 0.7341], ["O", "8f", 0.2499, 0.1159, 0.0043]], "relaxed_in": "r²SCAN", "starting_structure": "a measured one from the Crystallography Open Database"}, "values": {"host_band_gap_eV": 6.0, "stable_charges": [2, 1, 0, -2, -4], "transition_levels": [{"charges": "+2/+1", "above_valence_band_eV": 1.6, "below_conduction_band_eV": 4.4}, {"charges": "+1/0", "above_valence_band_eV": 2.34, "below_conduction_band_eV": 3.66}, {"charges": "0/-2", "above_valence_band_eV": 3.19, "below_conduction_band_eV": 2.8}, {"charges": "-2/-4", "above_valence_band_eV": 4.55, "below_conduction_band_eV": 1.45}]}, "ground_state": {"method": "r²SCAN", "program": "our DFT code", "energy_above_hull_meV_per_atom": 10, "magnetic_order": "none"}, "notes_on_the_results": {"notes": ["Charges from +2 to −4 were calculated, in a supercell of 104 atoms whose images lie 12.0 Å apart. There, at one mean-value k-point, away from Γ, VASP relaxed 63 defect structures with PBEsol, and then, with r²SCAN, the best at each charge that the defect held. A relaxation stops, often at its first step in the second functional, once it is predicted to gain under 4 meV more in the first or 8 meV in the second, and that gain is counted. One that runs out of steps may have up to 50 meV left. The size correction (after Kumagai and Oba) uses a static permittivity of 6.3 to 9.7 by axis. Of two sites it is on the one that is lowest at a charge of −4, by 0.89 eV in PBEsol. Its other charges were started only there, and on another site its levels may differ.", "VASP then ran HSE06 on seven of the defect's structures and on the perfect cell, with the atoms held. Those are the states that were stable in r²SCAN or might become so, and the hybrid hasn't tested any other charge. The valence-band top is the perfect cell's highest level, moved by r²SCAN's step from its k-point to the true top, and the gap of 6.0 eV is HSE06's by our DFT code.", "As the Fermi level rises through the gap, the defect's charge goes from +2 to +1, then 0, then −2, then −4. (+2/+1) lies 1.60 eV above the valence-band top and 4.40 eV below the conduction-band bottom. (+1/0) lies 2.34 eV above the valence-band top and 3.66 eV below the conduction-band bottom. (0/−2) lies 3.19 eV above the valence-band top and 2.80 eV below the conduction-band bottom. It takes more than one electron at once (negative U), and there the charge −1 lies 0.47 eV higher. (−2/−4) lies 4.55 eV above the valence-band top and 1.45 eV below the conduction-band bottom. It takes more than one electron at once (negative U), and there the charge −3 lies 0.16 eV higher.", "Counting from the valence-band top, the study from r²SCAN's energies, in the same gap, has (+2/+1) at 1.41 eV; (+1/0) at 2.30 eV; (0/−2) at 3.12 eV; (−2/−4) at 4.44 eV.", "At a charge of −4, one Ga atom nearby moves 1.4 Å towards the site, and then has 4 O at 1.83 to 1.93 Å. At a charge of −2, one Ba atom nearby moves 1.6 Å towards the site, and then has 7 O at 2.57 to 2.96 Å, and two O have formed a bond of 1.49 Å. At a charge of 0, one O atom nearby moves 2.8 Å, into the empty site, and then has 1 O at 1.41 Å, while 2 other O atoms move 1.6 to 1.7 Å, and 3 atoms have between them formed 2 O–O bonds of 1.41 to 1.50 Å. At a charge of +1, with one unpaired electron and 86% of the atoms' spin on two O, one O atom nearby moves 3.0 Å, into the empty site, and then has 1 O at 1.30 Å, while 2 other O atoms move 1.6 to 1.9 Å, and 3 atoms have between them formed 2 O–O bonds of 1.30 to 1.44 Å. At a charge of +2, one O atom nearby moves 1.7 Å, into the empty site, and then has 2 O at 1.39 to 1.46 Å, while 2 other O atoms move 1.5 to 1.6 Å, and 4 atoms have between them formed 3 O–O bonds of 1.39 to 1.47 Å.", "At a charge of +1, HSE06 leaves a force of 1.4 eV/Å, net of any in the perfect cell, on an atom, so that state might gain up to some tenths of an eV by relaxing.", "At a charge of −1 at least one starting structure didn't settle, or rearranged the whole cell, and is left out. At a charge of −2 or above, the vacancy's holes can bond the anions around it in many ways. So further starting structures brought those anions together, or moved one towards the empty site. The most promising new structures, if any, were also relaxed in r²SCAN, and count where it finds them clearly lower. A still lower one isn't ruled out.", "HSE06 often makes so wide a gap too narrow, by a few tenths of an eV or, in the widest, by over 2 eV, so levels may lie further from one edge or both than is given, and one just inside the true gap may be missed.", "The remaining notes are on the crystal's structure and ground state.", "The crystal lies 10 meV per atom above another structure of this formula, one built by analogy with a form of BaAl₂Si₂O₈, in space group P2_1/c."]}, "run_times": {"this_property": ["Our DFT code, r²SCAN single point (52 atoms, 18 k-points): 15 s on 16 vCPUs (AMD EPYC).", "Our DFT code, HSE06 single point (52 atoms, 8 k-points): 4.4 min on 32 vCPUs (AMD EPYC).", "Our DFT code, r²SCAN single point with band energies (52 atoms, 30 k-points, bands at 4 k-points): 23 s on 16 vCPUs (AMD EPYC).", "Our DFT code, r²SCAN DFPT Γ-point phonons, permittivity and Born charges with their ground state (52 atoms, 18 k-points, further k-points of its own for the field's response): 5.2 min on 16 vCPUs (Intel Xeon).", "pydefect, finite-size charge corrections, 59 runs: 2 to 4 s each on 4 vCPUs, summing to 2.2 min.", "Its runs, timed or not, include those on the perfect crystal, and the semilocal search for the defect's structures."]}}